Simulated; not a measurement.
{"material": "Bi(0001) on SrSnO₃(001) (orthorhombic perovskite structure)", "family": "metal films on oxides and halides", "design": {"metal": "Bi(0001)", "substrate": "SrSnO3(001)"}, "interface": "Bi(0001) on SrSnO₃(001) (orthorhombic perovskite structure)", "metal_structure": "α-arsenic", "model": "A clean film on a clean face, at 0 K. It is strained to a common cell with at least six of its atoms to a layer, and never to a smaller one or a multiple of that, even where the two lattices match, so it usually meets the face at many different sites. The work of adhesion is the work to part them, or twice the metal's surface energy if that is less. The contact angle follows from it by the Young–Dupré equation.", "method": "r²SCAN+rVV10 with PAW at 450 eV, in the DFT code. The learned potential PET-MAD searched for the face's reconstruction and the film's placing, and DFT relaxed the lowest that it found, with the ceramic's lower half held and the film's outer layers rigid. There is no dipole correction. Each material's crystal and surface energy, and an insulator's band edges, were calculated once beforehand, and aren't among this design's timed runs.", "check_against_measurements": {"summary": "The work of adhesion was compared with published wetting, mostly read at second hand (Harding 1970, Ogino 1973, Li 1992, Gladkikh 2015, and others). Nearly all is of liquid drops, whose works were divided by 0.78, the median ratio of the liquids' measured tensions to the calculated surface energies. On 46 pairs, changes were 0.73 J/m² off, against 0.84 for predicting none, but changes of substrate alone were no better than predicting none, and Fe, Co and Ni on silica came out about 1 J/m² too low. So the least change is supported only for a change of metal. A single contact angle, fitted to all pairs, does better, at 0.60. Pairs that reacted in the laboratory were left out, though some are allowed here, such as Ti on MgO. The angle was not scored, and the height and the barrier are unchecked. Three pairs that were found later, on Y₂O₃ and BaTiO₃, were missed by 0.4 to 0.6 J/m², and leave those figures nearly as they are. Only 16 of the listed crystals were compared, so the rest are unchecked, as are films of Sb, Bi and compounds.", "properties": {"work of adhesion": {"bar": "missed, with an error in a change of 0.73 J/m² where at most 0.45 was allowed, and 73% of signs right where 80% were needed", "least_change_taken_as_resolved": "0.8 J/m²"}}, "failed": {"a work of adhesion's change between two substrates": "an error in a change of 0.68 J/m², against a bar of 0.45 and 0.60 for predicting no change"}}, "warnings": ["A barrier below about 1 eV may be no barrier at all, since r²SCAN's Fermi level stops near its own conduction edge, which lies up to 0.8 eV below HSE06's.", "There is no spin–orbit coupling, which weakens the bonds of metallic bismuth, and lowers the conduction edge of a compound of lead or bismuth."], "work_of_adhesion_J_per_m2": 0.52, "work_to_part_J_per_m2": 0.52, "work_to_part_before_sides_relax_J_per_m2": 0.64, "work_to_part_by_PET_MAD_J_per_m2": 0.39, "given_back_as_sides_relax_J_per_m2": {"film": 0.03, "ceramic": 0.09}, "contact_angle_degrees": 49, "metal_surface_energy_J_per_m2": 0.31, "ceramic_surface_energy_mean_of_both_faces_J_per_m2": 1.62, "first_layer_above_highest_ceramic_atom_angstrom": 2.18, "first_layer_to_nearest_ceramic_atom": {"Bi–O": {"least_angstrom": 2.39, "mean_angstrom": 2.78, "film_atoms": 8, "film_atoms_near_the_least": 4, "near_means_within_angstrom": 0.35}, "Bi–Sr": {"least_angstrom": 3.7, "mean_angstrom": 4.07, "film_atoms": 8, "film_atoms_near_the_least": 4, "near_means_within_angstrom": 0.35}, "Bi–Sn": {"least_angstrom": 3.26, "mean_angstrom": 3.67, "film_atoms": 8, "film_atoms_near_the_least": 4, "near_means_within_angstrom": 0.35}}, "in_the_top_angstrom_of_a_cell_of_the_bare_face": "3 O and 2 Sr", "area_angstrom2": 138.3, "film_principal_strains": [0.0302, -0.0521], "angle_as_laid_between_film_shortest_in_plane_bond_and_face_shortest_repeat_degrees": 0.0, "k_mesh": [3, 2, 1], "electron_barrier_with_HSE06_edges_eV": 0.36, "ceramic_HSE06_gap_on_its_mesh_eV": 3.64, "barrier_range_over_the_middle_atoms_eV": 0.25, "barrier_definition": "The bulk's HSE06 conduction edge, lined up on the electrostatic potential at the slab's middle atoms, less the slab's r²SCAN+rVV10 Fermi level. The range is the span of those atoms' line-ups. That span is between single sites of a thin, relaxed slab, and isn't the mean's error. In 173 test designs the innermost atoms alone moved the mean by at most about 0.25 eV.", "bulk_HSE06_and_r2SCAN_edges_seconds_on_16_CPUs": 79, "crystals": ["SrSnO₃ is indexed in Pnma, with a = 5.713 Å, b = 8.066 Å, c = 5.703 Å, as DFT relaxed it. It started from the Crystallography Open Database's entry 9014162, which PET-MAD relaxed first.", "Bi is indexed in R-3m, with a = 4.521 Å, c = 12.034 Å, as DFT relaxed it. It started from the Crystallography Open Database's entry 9009658, which PET-MAD relaxed first."], "structure_relaxed_by_PET_MAD": {"cell_angstrom": [[0.0, 8.066, 0.0], [-17.14, 0.0, 0.0], [0.0, 0.0, 33.818]], "elements": ["O", "O", "O", "O", "O", "O", "O", "O", "O", "Sr", "Sr", "Sr", "Sn", "Sn", "Sn", "Sn", "Sn", "Sn", "Sr", "Sr", "Sr", "O", "O", "O", "O", "O", "O", "O", "O", "O", "O", "O", "O", "O", "O", "O", "O", "O", "O", "Sr", "Sr", "Sr", "Sn", "Sn", "Sn", "Sn", "Sn", "Sn", "Sr", "Sr", "Sr", "O", "O", "O", "O", "O", "O", "O", "O", "O", "O", "O", "O", "O", "O", "O", "O", "O", "O", "Sr", "Sr", "Sr", "Sn", "Sn", "Sn", "Sn", "Sn", "Sn", "Sr", "Sr", "Sr", "O", "O", "O", "O", "O", "O", "O", "O", "O", "O", "O", "O", "O", "O", "O", "O", "O", "O", "Sr", "Sr", "Sr", "Sn", "Sn", "Sn", "Sn", "Sn", "Sn", "Sr", "Sr", "Sr", "O", "O", "O", "O", "O", "O", "O", "O", "O", "Bi", "Bi", "Bi", "Bi", "Bi", "Bi", "Bi", "Bi", "Bi", "Bi", "Bi", "Bi", "Bi", "Bi", "Bi", "Bi", "Bi", "Bi", "Bi", "Bi", "Bi", "Bi", "Bi", "Bi", "Bi", "Bi", "Bi", "Bi", "Bi", "Bi", "Bi", "Bi", "Bi", "Bi", "Bi", "Bi", "Bi", "Bi", "Bi", "Bi", "Bi", "Bi", "Bi", "Bi", "Bi", "Bi", "Bi", "Bi"], "positions_angstrom": [[-6.842, 3.951, 5.5], [-1.129, 3.951, 5.5], [-12.555, 3.951, 5.5], [-6.843, 0.073, 5.5], [-1.13, 0.073, 5.5], [-12.556, 0.073, 5.5], [-8.841, 6.045, 6.09], [-3.128, 6.045, 6.09], [-14.554, 6.045, 6.09], [-11.399, 2.012, 6.402], [-5.686, 2.012, 6.402], [-17.112, 2.012, 6.402], [-8.445, 8.012, 6.592], [-2.732, 8.012, 6.592], [-14.158, 8.012, 6.592], [-8.444, 4.078, 6.592], [-2.731, 4.078, 6.592], [-14.158, 4.078, 6.592], [-5.724, 6.045, 6.175], [-0.01, 6.045, 6.175], [-11.437, 6.045, 6.175], [-8.826, 2.013, 6.692], [-3.112, 2.013, 6.692], [-14.539, 2.013, 6.692], [-10.228, 4.247, 7.628], [-4.515, 4.247, 7.628], [-15.942, 4.247, 7.628], [-10.229, 7.845, 7.628], [-4.516, 7.845, 7.628], [-15.942, 7.845, 7.628], [-7.436, 4.28, 8.316], [-1.723, 4.28, 8.316], [-13.149, 4.28, 8.316], [-7.436, 7.815, 8.317], [-1.723, 7.815, 8.317], [-13.15, 7.815, 8.317], [-5.821, 2.014, 8.949], [-0.108, 2.014, 8.949], [-11.534, 2.014, 8.949], [-8.746, 6.046, 9.419], [-3.033, 6.046, 9.419], [-14.46, 6.046, 9.419], [-11.408, 0.004, 9.339], [-5.695, 0.004, 9.339], [-17.121, 0.004, 9.339], [-11.408, 4.025, 9.338], [-5.695, 4.025, 9.338], [-17.121, 4.025, 9.338], [-8.438, 2.015, 9.396], [-2.725, 2.015, 9.396], [-14.151, 2.015, 9.396], [-11.299, 6.048, 9.71], [-5.586, 6.048, 9.71], [-17.012, 6.048, 9.71], [-9.81, 3.747, 10.606], [-4.097, 3.747, 10.606], [-15.523, 3.747, 10.606], [-9.81, 0.286, 10.606], [-4.097, 0.286, 10.606], [-15.523, 0.286, 10.606], [-6.908, 3.762, 11.063], [-1.192, 3.767, 11.06], [-12.626, 3.766, 11.062], [-6.911, 0.261, 11.059], [-1.196, 0.266, 11.065], [-12.621, 0.264, 11.065], [-8.435, 6.046, 11.951], [-2.722, 6.048, 11.949], [-14.155, 6.053, 11.953], [-11.294, 2.013, 12.223], [-5.581, 2.002, 12.214], [-17.005, 2.027, 12.221], [-8.563, 0.012, 12.238], [-2.851, 0.013, 12.242], [-14.265, 0.017, 12.248], [-8.56, 4.013, 12.241], [-2.835, 4.018, 12.238], [-14.28, 4.018, 12.244], [-5.856, 6.061, 12.161], [-0.137, 6.051, 12.166], [-11.573, 6.036, 12.165], [-8.725, 2.013, 12.652], [-3.009, 2.019, 12.648], [-14.438, 2.014, 12.657], [-10.224, 4.338, 13.434], [-4.503, 4.346, 13.403], [-15.97, 4.324, 13.396], [-10.251, 7.765, 13.383], [-4.53, 7.775, 13.422], [-15.921, 7.751, 13.446], [-7.389, 4.165, 13.977], [-1.661, 4.169, 14.003], [-13.095, 4.177, 13.972], [-7.37, 7.926, 13.976], [-1.678, 7.916, 13.972], [-13.098, 7.934, 14.011], [-5.896, 2.033, 14.956], [-0.197, 1.993, 14.946], [-11.592, 2.025, 14.948], [-8.626, 6.065, 15.115], [-2.91, 6.046, 15.126], [-14.348, 6.026, 15.136], [-11.332, 8.016, 15.07], [-5.644, 8.014, 15.105], [-17.08, 8.026, 15.057], [-11.361, 4.082, 15.079], [-5.639, 4.075, 15.024], [-17.048, 4.076, 15.103], [-8.53, 1.98, 15.14], [-2.812, 2.021, 15.118], [-14.222, 2.038, 15.144], [-11.749, 6.042, 15.528], [-6.036, 6.014, 15.524], [-0.309, 6.084, 15.542], [-9.712, 3.967, 16.241], [-4.018, 3.969, 16.223], [-15.393, 3.962, 16.184], [-9.672, 0.031, 16.171], [-3.984, 0.051, 16.208], [-15.463, 0.097, 16.282], [-2.727, 8.126, 18.338], [-0.592, 12.076, 18.399], [-6.96, 8.163, 18.432], [-4.89, 12.167, 18.435], [-11.301, 8.143, 18.383], [-9.131, 12.23, 18.49], [-15.558, 8.114, 18.557], [-13.36, 12.122, 18.372], [-4.794, 9.512, 20.024], [-2.707, 13.55, 19.988], [-9.161, 9.526, 19.992], [-6.963, 13.769, 20.215], [-13.354, 9.608, 20.12], [-11.317, 13.606, 20.045], [-0.631, 9.561, 20.126], [-15.559, 13.403, 19.979], [-2.708, 11.164, 22.694], [-0.566, 7.131, 22.694], [-6.993, 11.164, 22.694], [-4.851, 7.131, 22.694], [-11.278, 11.164, 22.694], [-9.136, 7.131, 22.694], [-15.563, 11.164, 22.694], [-13.42, 7.131, 22.694], [-2.708, 8.476, 24.306], [-0.566, 12.509, 24.306], [-6.993, 8.476, 24.306], [-4.851, 12.509, 24.306], [-11.278, 8.476, 24.306], [-9.136, 12.509, 24.306], [-15.563, 8.476, 24.306], [-13.42, 12.509, 24.306], [-4.851, 9.82, 26.705], [-2.708, 13.853, 26.705], [-9.136, 9.82, 26.705], [-6.993, 13.853, 26.705], [-13.42, 9.82, 26.705], [-11.278, 13.853, 26.705], [-0.566, 9.82, 26.705], [-15.563, 13.853, 26.705], [-2.708, 11.164, 28.318], [-0.566, 7.131, 28.318], [-6.993, 11.164, 28.318], [-4.851, 7.131, 28.318], [-11.278, 11.164, 28.318], [-9.136, 7.131, 28.318], [-15.563, 11.164, 28.318], [-13.42, 7.131, 28.318]]}, "structure_relaxed_by_DFT": {"cell_angstrom": [[0.0, 8.066, 0.0], [-17.14, 0.0, 0.0], [0.0, 0.0, 33.818]], "elements": ["O", "O", "O", "O", "O", "O", "O", "O", "O", "Sr", "Sr", "Sr", "Sn", "Sn", "Sn", "Sn", "Sn", "Sn", "Sr", "Sr", "Sr", "O", "O", "O", "O", "O", "O", "O", "O", "O", "O", "O", "O", "O", "O", "O", "O", "O", "O", "Sr", "Sr", "Sr", "Sn", "Sn", "Sn", "Sn", "Sn", "Sn", "Sr", "Sr", "Sr", "O", "O", "O", "O", "O", "O", "O", "O", "O", "O", "O", "O", "O", "O", "O", "O", "O", "O", "Sr", "Sr", "Sr", "Sn", "Sn", "Sn", "Sn", "Sn", "Sn", "Sr", "Sr", "Sr", "O", "O", "O", "O", "O", "O", "O", "O", "O", "O", "O", "O", "O", "O", "O", "O", "O", "O", "Sr", "Sr", "Sr", "Sn", "Sn", "Sn", "Sn", "Sn", "Sn", "Sr", "Sr", "Sr", "O", "O", "O", "O", "O", "O", "O", "O", "O", "Bi", "Bi", "Bi", "Bi", "Bi", "Bi", "Bi", "Bi", "Bi", "Bi", "Bi", "Bi", "Bi", "Bi", "Bi", "Bi", "Bi", "Bi", "Bi", "Bi", "Bi", "Bi", "Bi", "Bi", "Bi", "Bi", "Bi", "Bi", "Bi", "Bi", "Bi", "Bi", "Bi", "Bi", "Bi", "Bi", "Bi", "Bi", "Bi", "Bi", "Bi", "Bi", "Bi", "Bi", "Bi", "Bi", "Bi", "Bi"], "positions_angstrom": [[-6.842, 3.951, 5.5], [-1.129, 3.951, 5.5], [-12.555, 3.951, 5.5], [-6.843, 0.073, 5.5], [-1.13, 0.073, 5.5], [-12.556, 0.073, 5.5], [-8.841, 6.045, 6.09], [-3.128, 6.045, 6.09], [-14.554, 6.045, 6.09], [-11.399, 2.012, 6.402], [-5.686, 2.012, 6.402], [-17.112, 2.012, 6.402], [-8.445, 8.012, 6.592], [-2.732, 8.012, 6.592], [-14.158, 8.012, 6.592], [-8.444, 4.078, 6.592], [-2.731, 4.078, 6.592], [-14.158, 4.078, 6.592], [-5.724, 6.045, 6.175], [-0.01, 6.045, 6.175], [-11.437, 6.045, 6.175], [-8.826, 2.013, 6.692], [-3.112, 2.013, 6.692], [-14.539, 2.013, 6.692], [-10.228, 4.247, 7.628], [-4.515, 4.247, 7.628], [-15.942, 4.247, 7.628], [-10.229, 7.845, 7.628], [-4.516, 7.845, 7.628], [-15.942, 7.845, 7.628], [-7.436, 4.28, 8.316], [-1.723, 4.28, 8.316], [-13.149, 4.28, 8.316], [-7.436, 7.815, 8.317], [-1.723, 7.815, 8.317], [-13.15, 7.815, 8.317], [-5.821, 2.014, 8.949], [-0.108, 2.014, 8.949], [-11.534, 2.014, 8.949], [-8.746, 6.046, 9.419], [-3.033, 6.046, 9.419], [-14.46, 6.046, 9.419], [-11.408, 0.004, 9.339], [-5.695, 0.004, 9.339], [-17.121, 0.004, 9.339], [-11.408, 4.025, 9.338], [-5.695, 4.025, 9.338], [-17.121, 4.025, 9.338], [-8.438, 2.015, 9.396], [-2.725, 2.015, 9.396], [-14.151, 2.015, 9.396], [-11.299, 6.048, 9.71], [-5.586, 6.048, 9.71], [-17.012, 6.048, 9.71], [-9.81, 3.747, 10.606], [-4.097, 3.747, 10.606], [-15.523, 3.747, 10.606], [-9.81, 0.286, 10.606], [-4.097, 0.286, 10.606], [-15.523, 0.286, 10.606], [-6.921, 3.749, 11.024], [-1.206, 3.757, 11.021], [-12.637, 3.754, 11.022], [-6.921, 0.269, 11.022], [-1.212, 0.269, 11.024], [-12.632, 0.27, 11.021], [-8.436, 6.043, 11.896], [-2.736, 6.043, 11.894], [-14.158, 6.044, 11.893], [-11.293, 2.01, 12.232], [-5.584, 2.002, 12.238], [-17.008, 2.018, 12.232], [-8.55, 0.001, 12.243], [-2.843, -0.0, 12.246], [-14.256, 0.002, 12.242], [-8.547, 4.017, 12.246], [-2.83, 4.02, 12.243], [-14.272, 4.02, 12.243], [-5.858, 6.062, 12.202], [-0.152, 6.028, 12.199], [-11.58, 6.036, 12.201], [-8.688, 2.008, 12.629], [-2.971, 2.013, 12.617], [-14.403, 2.01, 12.619], [-10.218, 4.317, 13.39], [-4.515, 4.31, 13.356], [-15.954, 4.299, 13.377], [-10.239, 7.778, 13.353], [-4.518, 7.794, 13.398], [-15.943, 7.772, 13.352], [-7.345, 4.201, 13.932], [-1.615, 4.21, 13.933], [-13.057, 4.206, 13.913], [-7.333, 7.868, 13.924], [-1.639, 7.864, 13.924], [-13.058, 7.876, 13.932], [-5.872, 2.018, 14.891], [-0.18, 1.984, 14.888], [-11.574, 2.008, 14.876], [-8.581, 6.048, 15.183], [-2.851, 6.033, 15.217], [-14.298, 6.019, 15.205], [-11.302, 8.014, 15.061], [-5.616, 8.013, 15.11], [-17.029, 8.019, 15.021], [-11.338, 4.064, 15.061], [-5.59, 4.055, 15.033], [-17.017, 4.056, 15.106], [-8.492, 1.978, 15.148], [-2.772, 2.001, 15.116], [-14.175, 2.026, 15.127], [-11.686, 6.036, 15.482], [-5.954, 6.007, 15.512], [-0.233, 6.074, 15.512], [-9.689, 3.936, 16.176], [-3.907, 3.939, 16.13], [-15.328, 3.93, 16.133], [-9.615, 0.029, 16.124], [-3.936, 0.047, 16.172], [-15.361, 0.082, 16.132], [-2.639, 8.232, 18.32], [-0.584, 12.134, 18.321], [-6.952, 8.186, 18.327], [-5.031, 12.22, 18.341], [-11.313, 8.173, 18.313], [-8.986, 12.268, 18.444], [-15.615, 8.22, 18.504], [-13.334, 12.16, 18.302], [-4.812, 9.576, 19.942], [-2.77, 13.589, 19.846], [-9.139, 9.551, 19.921], [-6.943, 13.829, 20.226], [-13.375, 9.619, 20.064], [-11.248, 13.608, 19.963], [-0.628, 9.677, 20.171], [-15.531, 13.499, 19.908], [-2.696, 11.187, 22.544], [-0.554, 7.154, 22.544], [-6.981, 11.187, 22.544], [-4.839, 7.154, 22.544], [-11.266, 11.187, 22.544], [-9.124, 7.154, 22.544], [-15.551, 11.187, 22.544], [-13.408, 7.154, 22.544], [-2.696, 8.498, 24.157], [-0.554, 12.531, 24.157], [-6.981, 8.498, 24.157], [-4.839, 12.531, 24.157], [-11.266, 8.498, 24.157], [-9.124, 12.531, 24.157], [-15.551, 8.498, 24.157], [-13.408, 12.531, 24.157], [-4.839, 9.842, 26.556], [-2.696, 13.875, 26.556], [-9.124, 9.842, 26.556], [-6.981, 13.875, 26.556], [-13.408, 9.842, 26.556], [-11.266, 13.875, 26.556], [-0.554, 9.842, 26.556], [-15.551, 13.875, 26.556], [-2.696, 11.187, 28.168], [-0.554, 7.154, 28.168], [-6.981, 11.187, 28.168], [-4.839, 7.154, 28.168], [-11.266, 11.187, 28.168], [-9.124, 7.154, 28.168], [-15.551, 11.187, 28.168], [-13.408, 7.154, 28.168]]}, "run_times": ["search of a film's placings with PET-MAD (168 atoms): 128 s on 16 vCPUs (AMD EPYC).", "r²SCAN+rVV10 relaxation of a slab, 5 runs (48 to 168 atoms): 69 to 1,159 s each on 16 vCPUs (AMD EPYC, Intel Xeon).", "r²SCAN+rVV10 levels of a slab (168 atoms): 187 s on 16 vCPUs (AMD EPYC)."]}